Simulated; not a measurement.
{"formula": "C6H4BF3O2", "space_group": "P2_1/c", "property": "Bader charges", "method": {"name": "r²SCAN+rVV10, with Bader's analysis of the density", "program": "our DFT code", "known_error": "In our tests on over 100 crystals, our DFT code's and VASP's mean charges of an element differed by 0.01 e in the median, and by about 0.3 e at most, in perchlorates, where our DFT code's match a calculation with all the electrons."}, "notes": ["Sites are numbered by element in the order of the structure's list, and are given only where an element's atoms differ by 0.05 e or more.", "A Bader charge is not an oxidation state: in a salt it's usually smaller, and in an alloy it also counts how the atoms share the space.", "Our own script averages the atoms' charges, and gives any maximum of the density on a bond between two like atoms of a non-metal or metalloid to those atoms.", "The remaining notes are on the crystal's structure and ground state.", "In a crystal of molecules, the gap in r²SCAN+rVV10 was typically 35 to 45% narrower than by G₀W₀ in our tests."], "values": {"mean_charges_e": {"C": 0.18, "H": 0.39, "B": 2.31, "O": -1.44, "F": -0.69}, "charges_of_unlike_sites_e": {"C1": 0.49, "C2": 0.07, "C3": -0.53, "C4": 0.51, "C5": 0.48, "C6": 0.06, "H1": 0.12, "H2": 0.64, "H3": 0.65, "H4": 0.15}, "mean_basin_volumes_Å3": {"C": 9.8, "H": 3.6, "B": 2.0, "O": 16.6, "F": 14.6}}, "structure": {"cell": {"a": 4.973, "b": 5.206, "c": 24.063, "beta": 102.03}, "sites": [["C", "4e", 0.0213, 0.0405, 0.1535], ["C", "4e", 0.0841, 0.2349, 0.1932], ["C", "4e", 0.1443, 0.495, 0.6069], ["C", "4e", 0.2858, 0.0939, 0.6855], ["C", "4e", 0.3474, 0.1863, 0.1041], ["C", "4e", 0.4231, 0.1124, 0.6414], ["H", "4e", -0.0181, 0.2503, 0.2285], ["H", "4e", 0.2039, 0.031, 0.4736], ["H", "4e", 0.4246, 0.7686, 0.0372], ["H", "4e", 0.4179, 0.4792, 0.864], ["B", "4e", 0.063, 0.7129, 0.5615], ["O", "4e", 0.1871, 0.1709, 0.4456], ["O", "4e", 0.235, 0.7099, 0.0269], ["F", "4e", 0.1714, 0.1287, 0.8381], ["F", "4e", 0.3532, 0.5983, 0.223], ["F", "4e", 0.4846, 0.1671, 0.0614]], "relaxed_in": "r²SCAN+rVV10", "starting_structure": "a measured one from the Crystallography Open Database"}, "ground_state": {"method": "r²SCAN+rVV10", "program": "our DFT code", "energy_above_hull_meV_per_atom": 353, "magnetic_order": "none"}, "notes_on_the_results": {"notes": ["The remaining notes are on the crystal's structure and ground state.", "Its volume ends 6% smaller than in the measured structure from which it began. The calculation leaves out thermal and zero-point expansion."]}, "run_times": {"this_property": ["Our DFT code, r²SCAN+rVV10 single point with Bader charges (64 atoms, 64 k-points): 46 s on 16 vCPUs (Intel Xeon)."]}}